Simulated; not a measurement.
{"formula": "Zr3Ta3N", "space_group": "Fd-3m", "property": "relaxed structure and formation energy", "method": {"name": "r²SCAN", "program": "dft", "known_error": "On alloys and other crystals with few anions or none in our tests, it missed measured formation enthalpies by 0.05 eV per atom and volumes by 1.5% on average. Its competing phases and elements may have used any of our builds. Put on one zero, their energies agreed within 0.13 meV per atom in nine of ten, but about one magnetic run in fifty ended in another state."}, "notes": ["A learned potential took the relaxation's first steps, and DFT finished it. No distortion of lower symmetry was looked for, except any that an order of spins or orbitals brings, so the crystal may be unstable against one.", "The values with spin–orbit coupling rest on a further run, with no atom moved. All the others leave it out.", "The hull is built from a list of measured and predicted phases of these elements, in the same method. Most of those were relaxed by a learned potential and then loosely by DFT, which in a few left the potential's cell as it was.", "In our tests the cohesive energies of 22 transition metals missed by 0.4 eV per atom on average, and a compound carries its elements' errors in proportion.", "The states at the Fermi level are averaged over about 0.1 eV.", "A label such as Ta1 counts that element's sites, in the structure's order.", "The formation energy is relative to ω-Zr (lower in r²SCAN than its usual form), bcc Ta and N₂ molecules.", "Our list of phases has no other structure of this formula, so none was compared."], "values": {"formation_energy_eV_per_atom": -0.512, "energy_above_hull_meV_per_atom": 85, "cohesive_energy_eV_per_atom": 7.04, "band_gap_eV": 0.0, "states_at_fermi_level_per_eV_per_atom": 0.96, "unenhanced_sommerfeld_coefficient_mJ_per_K2_per_mol_of_atoms": 2.26, "density_g_per_cm3": 10.97, "volume_Å3_per_atom": 17.96, "magnetic_order": "none", "formation_energy_with_spin_orbit_eV_per_atom": -0.514, "band_gap_with_spin_orbit_eV": 0.0, "states_at_fermi_level_with_spin_orbit_per_eV_per_atom": 0.97, "dimensions_of_bonding": 3, "is_polar": false, "nearest_neighbours_Å": {"Zr–N": 2.35, "Ta–Ta": 2.73}, "neighbours": {"Zr": "2 N at 2.35 Å (143° apart), 6 Ta (2 at 2.99, 2 at 3.28 and 2 at 3.29 Å) and 8 Zr (4 at 3.29 and 4 at 3.37 Å)", "Ta1": "6 Ta at 2.73 Å and 6 Zr at 3.28 Å [icosahedron]", "Ta2": "6 Ta (3 at 2.73 and 3 at 2.97 Å) and 6 Zr (3 at 2.99 and 3 at 3.29 Å)", "N": "6 Zr at 2.35 Å [NZr₆ octahedron]"}, "lowest_mixture_of_other_formulas": [{"formula": "Ta", "space_group": "P-42_1m", "share_of_atoms": 0.429, "formation_energy_eV_per_atom": -0.01, "lies_below_the_elements_reference": true, "structure_is_from": "the Materials Project"}, {"formula": "Zr4N", "space_group": "Cmce", "share_of_atoms": 0.357, "formation_energy_eV_per_atom": -0.83, "structure_is_from": "Alexandria"}, {"formula": "Zr2N", "space_group": "P4_2/mnm", "share_of_atoms": 0.214, "formation_energy_eV_per_atom": -1.38, "structure_is_from": "the Materials Project"}], "energy_above_that_mixture_meV_per_atom": 85}, "structure": {"origin_choice": 2, "cell": {"a": 12.623}, "sites": [["Zr", "48f", 0.4407, 0.125, 0.125], ["Ta", "16c", 0, 0, 0], ["Ta", "32e", 0.2081, 0.2081, 0.2081], ["N", "16d", 0.5, 0.5, 0.5]], "relaxed_in": "r²SCAN", "before_relaxation": {"source": "a calculated one from the Alexandria database", "space_group": "Fd-3m", "origin_choice": 2, "cell": {"a": 12.673}, "sites": [["Zr", "48f", 0.4405, 0.125, 0.125], ["Ta", "16c", 0, 0, 0], ["Ta", "32e", 0.2087, 0.2087, 0.2087], ["N", "16d", 0.5, 0.5, 0.5]]}}, "notes_on_the_results": {"notes": ["No lower state came from starting with parallel or opposed spins."]}, "run_times": {"relaxation_and_ground_state": ["The learned potential PET-MAD, first guess at the structure, which DFT may not use (28 atoms): 14 s on 4 vCPUs (AMD EPYC).", "r²SCAN single point, 11 runs (spin-polarised): from 12 s (28 atoms, 3×3×3 k-mesh) to 3.0 min (56 atoms, 32 k-points, light settings) on 4 vCPUs, summing to 11 min.", "r²SCAN single point, 7 runs: from 6 s (28 atoms, 4×4×4 k-mesh, light settings) to 58 s (28 atoms, 4×4×4 k-mesh, spin-polarised, light settings) on 16 vCPUs, summing to 3.3 min.", "r²SCAN relaxation (28 atoms, 5×5×5 k-mesh, 5 steps): 71 s on 4 vCPUs (Intel Xeon Platinum 8488C).", "r²SCAN single point with band energies (28 atoms, 5×5×5 k-mesh, bands at 32 k-points): 46 s on 4 vCPUs (Intel Xeon 6975P-C).", "r²SCAN single point with density of states (28 atoms, 4×4×4 k-mesh, 8×8×8 k-mesh for the density of states): 10 s on 16 vCPUs (AMD EPYC).", "r²SCAN+SOC single point with density of states (28 atoms, 4×4×4 k-mesh, 8×8×8 k-mesh for the density of states): 37 s on 16 vCPUs (AMD EPYC).", "Together these used 2.0 vCPU-hours."]}}